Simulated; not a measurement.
{"formula": "OsOF5", "space_group": "Pnma", "property": "electric field gradients and quadrupole couplings", "method": {"name": "r²SCAN+rVV10", "program": "dft", "known_error": "These runs use the DFT code's usual PAW data, as the ground state did."}, "notes": ["The gradients are for atoms at rest. Vzz is the tensor's principal value of largest size. A coupling is the size of eQVzz/h, for the isotope's tabulated quadrupole moment Q (Stone, IAEA, INDC(NDS)-0833, 2021). A site's number counts its element's sites in the structure's order.", "Spin–orbit coupling is left out, which can move the gradients at and beside Os. In our tests it moved some heavy elements' by next to nothing, and Bi's in Bi₂Se₃ by over half.", "We haven't compared a gradient at Os with measurement, so the known error doesn't cover it.", "The gradients are those of the magnetic state, whose order, uneven filling of the orbitals or slight distortion can give a site a gradient or an asymmetry that the structure's symmetry forbids. Where it makes a site's atoms differ, the largest is given. An NQR line leaves out the hyperfine field of that order, which would split it.", "The gradient at Os depends on how its open d shell is filled, which spin–orbit coupling, left out here, can change. In our tests on four salts of Fe with nearly degenerate d orbitals, the splittings were mostly 1.6 to 3 times too large.", "The remaining notes are on the crystal's structure and ground state.", "Without a U, the gap in r²SCAN+rVV10 of a compound with moments on an open d shell can be several times too narrow.", "With spin–orbit coupling a gap in r²SCAN+rVV10 is usually too narrow, so it needn't be nearer the real one than the gap without.", "The magnetic orders were compared without spin–orbit coupling, which is strong on Os, and can change which is lowest.", "r²SCAN+rVV10 can choose the wrong magnetic order, or give one to a crystal that really has none."], "caution": "The crystal's structure or ground state is in some doubt; see the notes after the results.", "structure": {"cell": {"a": 9.076, "b": 8.363, "c": 4.815}, "sites": [["Os", "4c", 0.1148, 0.25, 0.0578], ["O", "4c", 0.0037, 0.25, 0.7835], ["F", "4c", 0.235, 0.25, 0.3766], ["F", "8d", 0.0112, 0.0935, 0.2485], ["F", "8d", 0.2421, 0.0951, 0.9282]], "relaxed_in": "r²SCAN+rVV10", "starting_structure": "a calculated one from the Materials Project"}, "values": {"sites": {"Os": {"Vzz_1e21_V_per_m2": -3.96, "asymmetry": 0.07, "Vzz_axis": "towards a neighbouring O", "isotope": "189Os", "quadrupole_coupling_size_MHz": 82.3, "highest_NQR_line_MHz": 41.2}, "O": {"Vzz_1e21_V_per_m2": -8.45, "asymmetry": 0.0, "isotope": "17O", "quadrupole_coupling_size_MHz": 5.23, "highest_NQR_line_MHz": 1.57}, "F1": {"Vzz_1e21_V_per_m2": 6.82, "asymmetry": 0.09}, "F2": {"Vzz_1e21_V_per_m2": 14.6, "asymmetry": 0.06}, "F3": {"Vzz_1e21_V_per_m2": 14.4, "asymmetry": 0.14}}}, "ground_state": {"method": "r²SCAN+rVV10", "program": "dft", "energy_above_hull_meV_per_atom": 0, "magnetic_order": "ferromagnetic", "kind_of_order_is_decided_in_this_method": false}, "notes_on_the_results": {"notes": ["Among the atoms of Os, Vzz lies along 2 different directions.", "By Löwdin's projections in the DFT code, Os's d orbitals hold 5.18 electrons, and dxy + dx²−y² − (dxz + dyz)/2 − dz² is +0.29, with z along the axis of Vzz. These counts move charge from anions to cations, so they compare only between sites with like neighbours, and to about 0.03 electron. A positive imbalance makes Vzz more positive, but uneven p orbitals, which aren't counted, often outweigh it.", "The remaining notes are on the crystal's structure and ground state.", "The magnetic order is undecided, since the lowest states are too close to rank with confidence.", "The gap depends on the order: in r²SCAN+rVV10 and on the same k-points, another state, with opposed spins and no net moment, has a gap that is 0.05 eV wider."]}, "run_times": {"this_property": ["r²SCAN+rVV10 single point with electric field gradients (28 atoms, 108 k-points, spin-polarised): 44 s on 4 vCPUs (Intel Xeon).", "r²SCAN+rVV10 single point (28 atoms, 108 k-points, spin-polarised): 44 s on 16 vCPUs (Intel Xeon).", "Together these used 15 vCPU-minutes."]}}